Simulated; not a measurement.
{"material": "Sc₃RuC₄ on Ga₂AsP(001)", "family": "metallic compounds on III–V and II–VI semiconductors", "design": {"semiconductor": "Ga2AsP", "face": "(001)", "contact": "Sc3RuC4"}, "name": "Sc₃RuC₄ on Ga₂AsP(001)", "semiconductor": "Ga2AsP", "semiconductor_face": "(001)", "contact": "Sc3RuC4", "contact_structure": "relaxed from COD 4302610", "contact_space_group": "Immm", "spin": "none, so any magnetic order is left out", "terminating_element": null, "segregated_element": null, "method": "Periodic cells of alternating semiconductor and contact, each with two interfaces and its own orientation of the contact, which takes the strain. The learned potential PET-MAD chose each cell's endings and arrangement. Our DFT code then relaxed all but the semiconductor's middle in r²SCAN (PAW, 480 eV). A barrier joins r²SCAN's Fermi level to the bulk's HSE06 band edges through the electrostatic potential in that middle, with spin–orbit coupling in the valence edge. It and the interface energy are means of the cell's two interfaces. The interface energy is against the bulk semiconductor and the strained contact, whose strain energy is the learned potential's, at the chemical potentials given, which are in the middle of any range that is left free, and against the pure element for any added atoms. That with no reservoir has each cell at the potentials that favour it least, of those that the two crystals allow with the difference between the two mixed elements held as given. A relaxation has settled once its forces are under 0.12 eV/Å and the next step promises under 0.03 eV, or once they are under 0.35 eV/Å and two steps have gained under 0.03 eV.", "check_against_measurements": {"summary": "This method failed its comparison with measurements on such contacts. Against 47 published barriers of cleanly laid contacts on III–V crystals, nearly all pure metals and two on an antimony-covered face, it was 0.30 eV off (root mean square), and 0.19 eV too low on average. The difference between two contacts on one crystal was 0.22 eV off, which is worse than the 0.17 eV of predicting none, though the difference between two semiconductors under one metal did beat that. These compounds, the ordered alloys and interface energies are unchecked. So these values are this method's, and aren't known to be a real contact's.", "properties": {}}, "notes": ["arsenic's chemical potential is against its layers as r²SCAN relaxed them, which lie much further apart than in grey arsenic", "every interface is clean and at 0 K; the search lets the outer 3 to 4 Å of each crystal mix, which for a reactive metal can take up most or all of the contact, as that may be only 11 Å thick", "the search is short and can miss the lowest arrangement, and the barriers have no image lowering or band bending", "the k-mesh is shifted to leave out the zone's centre, so states at a band's very edge aren't sampled; a negative barrier means that the Fermi level lies in the band, and its size is rough", "VASP supplied the band edges' small steps from the k-mesh to the true extrema, and the spin–orbit shift", "the two mixed elements' chemical potentials differ as the energies of formation of GaAs and GaP do, or as nearly as the contact allows", "Ga₂AsP is an ordered crystal, which stands for the alloy with equal parts"], "caution": "Some of these results are doubtful; see the notes after them.", "electron_barrier_eV": 0.76, "hole_barrier_eV": 1.04, "hse06_band_gap_eV": 1.81, "interface_energy_J_per_m2": -0.31, "interface_energy_with_no_reservoir_J_per_m2": 1.35, "values_are": "means over the cells", "cells_without_a_result": 0, "barrier_standard_error_eV": 0.08, "barrier_standard_error_is": "from the 0.14 eV by which such a contact's cells usually scatter", "chemical_potentials_against_the_elements_eV": {"Ga": -0.44, "As": -0.44, "P": -0.59, "Sc": -0.59, "Ru": -1.76, "C": -0.44}, "cells": [{"contact_face": "(001)", "contact_strains_percent": [4.3, -0.5], "area_angstrom2": 108.1, "formula": "C56As36Ga63P33Ru14Sc59", "electron_barrier_eV": 0.76, "hole_barrier_eV": 1.05, "interface_energy_J_per_m2": -0.37, "rough_electron_barriers_at_the_semiconductors_upper_and_lower_faces_from_the_field_in_its_middle_eV": [0.84, 0.68], "k_mesh": [6, 2, 1], "largest_force_eV_per_angstrom": 0.115, "relaxation_settled": true, "thickest_mixed_layer_angstrom": 2.5, "contact_atoms": 129, "contact_atoms_over_3.6_angstrom_from_the_semiconductors": 97, "structure_from_the_learned_potential": {"lattice_angstrom": [[3.93, 3.931, 0.0], [-15.722, 11.792, 0.0], [-5.977, 7.503, 41.762]], "species": ["C", "C", "C", "C", "C", "C", "C", "C", "C", "C", "C", "C", "C", "C", "Sc", "Sc", "Sc", "Sc", "Sc", "Sc", "Sc", "Sc", "Sc", "Sc", "Sc", "Sc", "Sc", "Sc", "As", "P", "P", "P", "P", "P", "Ga", "Ga", "Ga", "Ga", "Ga", "Ga", "Ga", "Sc", "As", "As", "As", "As", "As", "As", "As", "Ga", "Ga", "Ga", "Ga", "Ga", "Ga", "Ga", "P", "P", "P", "P", "P", "P", "P", "Ga", "Ga", "Ga", "Ga", "Ga", "Ga", "Ga", "As", "As", "As", "As", "As", "As", "As", "Ga", "Ga", "Ga", "Ga", "Ga", "Ga", "Ga", "P", "P", "P", "P", "P", "P", "P", "Ga", "Ga", "Ga", "Ga", "Ga", "Ga", "Ga", "As", "As", "As", "As", "As", "As", "As", "Ga", "Ga", "Ga", "Ga", "Ga", "Ga", "Ga", "P", "P", "P", "P", "P", "P", "P", "Ga", "Ga", "Ga", "Ga", "Ga", "Ga", "Ga", "As", "As", "As", "As", "As", "As", "As", "Ga", "Ga", "Ga", "Ga", "Ga", "Ga", "Ga", "P", "P", "P", "P", "P", "P", "P", "Ga", "Ga", "Ga", "Ga", "Sc", "Ga", "Ga", "Sc", "Ga", "As", "As", "As", "As", "As", "As", "As", "Sc", "Sc", "Sc", "Sc", "Sc", "Sc", "Sc", "Sc", "Sc", "Sc", "Sc", "Sc", "Sc", "Sc", "C", "C", "C", "C", "C", "C", "C", "C", "C", "C", "C", "C", "C", "C", "Ru", "Ru", "Ru", "Ru", "Ru", "Ru", "Ru", "Sc", "Sc", "Sc", "Sc", "Sc", "Sc", "Sc", "C", "C", "C", "C", "C", "C", "C", "C", "C", "C", "C", "C", "C", "C", "Sc", "Sc", "Sc", "Sc", "Sc", "Sc", "Sc", "Sc", "Sc", "Sc", "Sc", "Sc", "Sc", "Sc", "C", "C", "C", "C", "C", "C", "C", "C", "C", "C", "C", "C", "C", "C", "Ru", "Ru", "Ru", "Ru", "Ru", "Ru", "Ru", "Sc", "Sc", "Sc", "Sc", "Sc", "Sc", "Sc"], "cartesian_positions_angstrom": [[-9.978, 12.366, -16.028], [-6.889, 10.294, -15.993], [-10.156, 10.958, -16.006], [2.808, 4.249, -16.009], [-13.356, 12.962, -16.019], [-13.421, 11.547, -16.03], [-0.984, 1.745, -15.986], [-0.614, 4.8, -15.962], [-0.425, 6.226, -15.953], [-6.702, 11.707, -15.989], [-3.996, 5.314, -15.928], [-3.809, 6.738, -15.935], [-7.285, 7.276, -15.948], [-7.374, 5.848, -15.937], [-11.42, 14.237, -15.599], [0.918, 3.015, -15.466], [-5.343, 8.489, -15.462], [-12.04, 9.705, -15.491], [-8.824, 9.039, -15.423], [-2.466, 3.551, -15.404], [-1.941, 8.003, -15.36], [-0.442, 5.486, -13.756], [-0.897, 0.999, -13.783], [-6.864, 10.825, -13.762], [-10.048, 11.758, -13.74], [-3.95, 6.074, -13.72], [-13.286, 12.257, -13.727], [-7.437, 6.585, -13.697], [-11.27, 14.29, -13.07], [1.137, 3.333, -12.988], [-5.538, 8.376, -12.933], [-9.124, 8.877, -12.882], [-2.315, 3.702, -12.776], [-2.005, 7.972, -12.745], [-11.605, 9.503, -12.836], [-0.317, 3.719, -11.228], [-4.092, 3.901, -11.224], [-3.94, 8.028, -11.229], [-8.832, 11.752, -11.138], [-11.659, 11.794, -11.124], [-14.544, 11.655, -11.026], [-9.704, 8.012, -10.526], [-7.818, 9.824, -9.852], [-7.873, 6.091, -9.861], [-0.097, 5.803, -9.858], [-3.987, 5.942, -9.858], [-11.755, 9.765, -9.668], [-0.054, 1.778, -9.838], [-11.656, 13.78, -9.658], [-5.947, 5.919, -8.363], [-2.021, 5.884, -8.351], [-2.009, 1.903, -8.36], [1.962, 2.03, -8.37], [-5.855, 9.772, -8.286], [-9.7, 9.891, -8.209], [-9.784, 13.747, -8.172], [-13.738, 11.848, -6.965], [-9.804, 7.846, -6.963], [-9.812, 11.79, -6.886], [-1.981, 7.866, -7.014], [-5.901, 7.837, -6.964], [1.942, 3.93, -6.962], [-1.989, 3.906, -7.017], [-11.791, 11.792, -5.61], [-7.861, 7.862, -5.61], [-7.861, 11.792, -5.61], [-3.93, 3.931, -5.61], [-3.93, 7.862, -5.61], [0.0, 0.0, -5.61], [0.0, 3.931, -5.61], [-11.791, 13.758, -4.171], [-7.861, 9.827, -4.171], [-11.791, 9.827, -4.171], [-3.93, 5.896, -4.171], [-3.93, 9.827, -4.171], [0.0, 1.965, -4.171], [0.0, 5.896, -4.171], [-13.756, 13.758, -2.731], [-9.826, 9.827, -2.731], [-9.826, 13.758, -2.731], [-5.896, 5.896, -2.731], [-5.896, 9.827, -2.731], [-1.965, 1.965, -2.731], [-1.965, 5.896, -2.731], [-13.756, 11.792, -1.39], [-9.826, 7.862, -1.39], [-9.826, 11.792, -1.39], [-1.965, 7.862, -1.39], [-5.896, 7.862, -1.39], [1.965, 3.931, -1.39], [-1.965, 3.931, -1.39], [-11.791, 11.792, -0.048], [-7.861, 7.862, -0.048], [-7.861, 11.792, -0.048], [-3.93, 3.931, -0.048], [-3.93, 7.862, -0.048], [0.0, 0.0, -0.048], [0.0, 3.931, -0.048], [-11.791, 13.758, 1.39], [-7.861, 9.827, 1.39], [-11.791, 9.827, 1.39], [-3.93, 5.896, 1.39], [-3.93, 9.827, 1.39], [0.0, 1.965, 1.39], [0.0, 5.896, 1.39], [-13.756, 13.758, 2.83], [-9.826, 9.827, 2.83], [-9.826, 13.758, 2.83], [-5.896, 5.896, 2.83], [-5.896, 9.827, 2.83], [-1.965, 1.965, 2.83], [-1.965, 5.896, 2.83], [-13.756, 11.792, 4.172], [-9.826, 7.862, 4.172], [-9.826, 11.792, 4.172], [-1.965, 7.862, 4.172], [-5.896, 7.862, 4.172], [1.965, 3.931, 4.172], [-1.965, 3.931, 4.172], [-11.791, 11.792, 5.513], [-7.861, 7.862, 5.513], [-7.861, 11.792, 5.513], [-3.93, 3.931, 5.513], [-3.93, 7.862, 5.513], [0.0, 0.0, 5.513], [0.0, 3.931, 5.513], [-11.799, 13.758, 6.959], [-7.871, 9.838, 6.947], [-11.77, 9.837, 6.956], [-3.93, 5.9, 6.976], [-3.925, 9.828, 6.946], [-0.026, 1.953, 6.991], [0.023, 5.875, 6.93], [-5.89, 9.872, 8.329], [-9.808, 13.775, 8.366], [-1.904, 5.868, 8.369], [-9.818, 9.992, 8.397], [-5.923, 5.848, 8.397], [1.947, 1.975, 8.416], [-2.005, 1.896, 8.451], [-9.706, 7.967, 9.67], [-2.029, 3.914, 9.727], [-1.973, 7.818, 9.751], [-13.726, 11.771, 9.804], [-5.847, 7.838, 9.838], [-9.85, 11.887, 9.856], [2.003, 3.883, 9.901], [-0.092, 3.226, 10.878], [-7.82, 12.621, 10.888], [-3.973, 4.519, 10.985], [-3.842, 7.06, 11.024], [-11.71, 13.796, 11.151], [0.13, 0.811, 11.224], [-7.726, 7.18, 11.275], [-6.276, 10.054, 11.312], [-11.886, 11.064, 11.318], [-10.49, 8.34, 13.13], [-9.916, 13.685, 13.237], [-4.116, 3.492, 13.26], [-0.981, 3.076, 13.26], [-13.376, 14.022, 13.284], [-7.055, 8.56, 13.355], [-3.56, 7.918, 13.316], [-15.315, 12.063, 14.12], [-11.942, 11.737, 14.118], [1.075, 4.836, 14.151], [-8.618, 10.889, 14.138], [-4.956, 10.345, 14.196], [-5.576, 5.981, 14.206], [-2.254, 5.473, 14.205], [-10.521, 8.963, 15.761], [-9.886, 13.542, 15.838], [-0.873, 2.876, 15.858], [-4.215, 3.464, 15.874], [-13.303, 14.082, 15.879], [-3.662, 7.925, 15.889], [-7.084, 8.475, 15.943], [-8.45, 11.676, 16.352], [-11.926, 10.859, 16.354], [0.999, 4.132, 16.384], [1.165, 5.546, 16.382], [-8.632, 10.255, 16.376], [-5.562, 6.681, 16.416], [-5.704, 5.258, 16.41], [0.546, 1.024, 16.399], [-8.968, 7.204, 16.42], [-11.798, 12.28, 16.39], [-11.396, 15.335, 16.404], [-2.348, 4.709, 16.415], [-5.171, 9.712, 16.445], [-2.162, 6.123, 16.425], [-12.072, 9.297, 18.01], [-8.958, 8.78, 18.018], [-11.616, 13.808, 18.04], [-2.511, 3.144, 18.038], [0.772, 2.574, 18.052], [-2.03, 7.66, 18.051], [-5.227, 8.185, 18.059], [-10.186, 11.302, 17.994], [-6.84, 10.667, 18.026], [-13.554, 11.819, 18.035], [-0.587, 5.131, 18.036], [2.744, 4.539, 18.039], [-3.957, 5.661, 18.046], [-7.323, 6.298, 18.046], [-8.408, 11.714, 19.595], [-8.976, 7.242, 19.572], [-11.77, 12.267, 19.595], [1.173, 5.534, 19.606], [0.595, 1.03, 19.624], [-2.182, 6.106, 19.597], [-5.545, 6.679, 19.614], [-11.956, 10.846, 19.587], [-8.612, 10.298, 19.598], [-11.393, 15.335, 19.622], [-2.364, 4.68, 19.596], [0.974, 4.111, 19.606], [-5.744, 5.261, 19.615], [-5.204, 9.746, 19.582], [-9.897, 13.526, 20.35], [-10.473, 9.05, 20.358], [-13.263, 14.074, 20.372], [-4.245, 3.431, 20.347], [-0.894, 2.843, 20.364], [-3.68, 7.937, 20.368], [-7.089, 8.499, 20.314], [-8.491, 11.014, 21.842], [-5.116, 10.468, 21.794], [-11.854, 11.558, 21.824], [1.054, 4.807, 21.821], [-15.23, 12.106, 21.868], [-2.273, 5.392, 21.799], [-5.654, 5.977, 21.842], [-10.37, 9.768, 22.596], [-6.98, 9.218, 22.56], [-9.783, 14.235, 22.598], [-0.808, 3.541, 22.58], [2.536, 2.984, 22.604], [-4.14, 4.142, 22.558], [-3.599, 8.656, 22.575], [-9.989, 12.821, 22.598], [-10.532, 8.347, 22.594], [-13.344, 13.353, 22.608], [-0.418, 6.646, 22.562], [-1.009, 2.119, 22.585], [-3.772, 7.225, 22.575], [-7.187, 7.802, 22.559], [-10.278, 11.323, 24.176], [-6.668, 10.746, 24.139], [-13.384, 11.806, 24.172], [-0.639, 5.09, 24.124], [2.591, 4.524, 24.158], [-3.803, 5.668, 24.096], [-7.487, 6.306, 24.104], [-12.133, 9.286, 24.197], [-8.742, 8.858, 24.169], [-11.567, 13.845, 24.184], [-2.593, 3.113, 24.144], [0.745, 2.495, 24.17], [-1.976, 7.706, 24.105], [-5.38, 8.196, 24.114]]}, "structure_relaxed_in_r2scan": {"lattice_angstrom": [[3.93, 3.931, 0.0], [-15.722, 11.792, 0.0], [-5.997, 7.481, 41.64]], "species": ["C", "C", "C", "C", "C", "C", "C", "C", "C", "C", "C", "C", "C", "C", "Sc", "Sc", "Sc", "Sc", "Sc", "Sc", "Sc", "Sc", "Sc", "Sc", "Sc", "Sc", "Sc", "Sc", "As", "P", "P", "P", "P", "P", "Ga", "Ga", "Ga", "Ga", "Ga", "Ga", "Ga", "Sc", "As", "As", "As", "As", "As", "As", "As", "Ga", "Ga", "Ga", "Ga", "Ga", "Ga", "Ga", "P", "P", "P", "P", "P", "P", "P", "Ga", "Ga", "Ga", "Ga", "Ga", "Ga", "Ga", "As", "As", "As", "As", "As", "As", "As", "Ga", "Ga", "Ga", "Ga", "Ga", "Ga", "Ga", "P", "P", "P", "P", "P", "P", "P", "Ga", "Ga", "Ga", "Ga", "Ga", "Ga", "Ga", "As", "As", "As", "As", "As", "As", "As", "Ga", "Ga", "Ga", "Ga", "Ga", "Ga", "Ga", "P", "P", "P", "P", "P", "P", "P", "Ga", "Ga", "Ga", "Ga", "Ga", "Ga", "Ga", "As", "As", "As", "As", "As", "As", "As", "Ga", "Ga", "Ga", "Ga", "Ga", "Ga", "Ga", "P", "P", "P", "P", "P", "P", "P", "Ga", "Ga", "Ga", "Ga", "Sc", "Ga", "Ga", "Sc", "Ga", "As", "As", "As", "As", "As", "As", "As", "Sc", "Sc", "Sc", "Sc", "Sc", "Sc", "Sc", "Sc", "Sc", "Sc", "Sc", "Sc", "Sc", "Sc", "C", "C", "C", "C", "C", "C", "C", "C", "C", "C", "C", "C", "C", "C", "Ru", "Ru", "Ru", "Ru", "Ru", "Ru", "Ru", "Sc", "Sc", "Sc", "Sc", "Sc", "Sc", "Sc", "C", "C", "C", "C", "C", "C", "C", "C", "C", "C", "C", "C", "C", "C", "Sc", "Sc", "Sc", "Sc", "Sc", "Sc", "Sc", "Sc", "Sc", "Sc", "Sc", "Sc", "Sc", "Sc", "C", "C", "C", "C", "C", "C", "C", "C", "C", "C", "C", "C", "C", "C", "Ru", "Ru", "Ru", "Ru", "Ru", "Ru", "Ru", "Sc", "Sc", "Sc", "Sc", "Sc", "Sc", "Sc"], "cartesian_positions_angstrom": [[-9.95, 12.379, -15.987], [-6.872, 10.318, -16.007], [-10.146, 10.975, -15.96], [2.794, 4.242, -15.998], [-13.309, 12.96, -15.999], [-13.433, 11.54, -16.01], [-0.979, 1.731, -15.978], [-0.611, 4.796, -15.94], [-0.405, 6.211, -15.918], [-6.659, 11.731, -15.983], [-3.986, 5.339, -15.921], [-3.796, 6.754, -15.926], [-7.255, 7.297, -15.966], [-7.384, 5.874, -15.942], [-11.408, 14.244, -15.544], [0.912, 2.99, -15.476], [-5.353, 8.528, -15.452], [-12.015, 9.698, -15.462], [-8.786, 9.084, -15.411], [-2.463, 3.547, -15.367], [-1.934, 8.026, -15.373], [-0.458, 5.478, -13.736], [-0.908, 1.005, -13.776], [-6.815, 10.931, -13.805], [-10.014, 11.769, -13.715], [-3.992, 6.117, -13.708], [-13.274, 12.245, -13.772], [-7.417, 6.581, -13.732], [-11.269, 14.362, -13.021], [1.112, 3.314, -13.008], [-5.559, 8.423, -12.934], [-9.162, 9.029, -12.859], [-2.322, 3.701, -12.745], [-2.016, 7.952, -12.755], [-11.646, 9.482, -12.797], [-0.322, 3.711, -11.226], [-4.112, 3.901, -11.23], [-3.968, 8.048, -11.237], [-8.754, 11.742, -11.089], [-11.683, 11.759, -11.084], [-14.482, 11.626, -10.976], [-9.703, 8.106, -10.53], [-7.821, 9.834, -9.792], [-7.888, 6.105, -9.855], [-0.089, 5.806, -9.858], [-3.993, 5.949, -9.868], [-11.747, 9.761, -9.58], [-0.026, 1.78, -9.822], [-11.644, 13.769, -9.627], [-5.955, 5.926, -8.368], [-2.022, 5.887, -8.358], [-1.993, 1.903, -8.365], [1.976, 2.04, -8.356], [-5.856, 9.778, -8.282], [-9.704, 9.887, -8.166], [-9.792, 13.755, -8.13], [-13.743, 11.862, -6.941], [-9.808, 7.837, -6.94], [-9.815, 11.798, -6.855], [-1.978, 7.872, -7.006], [-5.896, 7.837, -6.952], [1.944, 3.937, -6.946], [-1.989, 3.909, -7.011], [-11.791, 11.792, -5.61], [-7.861, 7.862, -5.61], [-7.861, 11.792, -5.61], [-3.93, 3.931, -5.61], [-3.93, 7.862, -5.61], [0.0, 0.0, -5.61], [0.0, 3.931, -5.61], [-11.791, 13.758, -4.171], [-7.861, 9.827, -4.171], [-11.791, 9.827, -4.171], [-3.93, 5.896, -4.171], [-3.93, 9.827, -4.171], [0.0, 1.965, -4.171], [0.0, 5.896, -4.171], [-13.756, 13.758, -2.731], [-9.826, 9.827, -2.731], [-9.826, 13.758, -2.731], [-5.896, 5.896, -2.731], [-5.896, 9.827, -2.731], [-1.965, 1.965, -2.731], [-1.965, 5.896, -2.731], [-13.756, 11.792, -1.39], [-9.826, 7.862, -1.39], [-9.826, 11.792, -1.39], [-1.965, 7.862, -1.39], [-5.896, 7.862, -1.39], [1.965, 3.931, -1.39], [-1.965, 3.931, -1.39], [-11.791, 11.792, -0.048], [-7.861, 7.862, -0.048], [-7.861, 11.792, -0.048], [-3.93, 3.931, -0.048], [-3.93, 7.862, -0.048], [0.0, 0.0, -0.048], [0.0, 3.931, -0.048], [-11.791, 13.758, 1.39], [-7.861, 9.827, 1.39], [-11.791, 9.827, 1.39], [-3.93, 5.896, 1.39], [-3.93, 9.827, 1.39], [0.0, 1.965, 1.39], [0.0, 5.896, 1.39], [-13.756, 13.758, 2.83], [-9.826, 9.827, 2.83], [-9.826, 13.758, 2.83], [-5.896, 5.896, 2.83], [-5.896, 9.827, 2.83], [-1.965, 1.965, 2.83], [-1.965, 5.896, 2.83], [-13.756, 11.792, 4.172], [-9.826, 7.862, 4.172], [-9.826, 11.792, 4.172], [-1.965, 7.862, 4.172], [-5.896, 7.862, 4.172], [1.965, 3.931, 4.172], [-1.965, 3.931, 4.172], [-11.791, 11.792, 5.513], [-7.861, 7.862, 5.513], [-7.861, 11.792, 5.513], [-3.93, 3.931, 5.513], [-3.93, 7.862, 5.513], [0.0, 0.0, 5.513], [0.0, 3.931, 5.513], [-11.803, 13.758, 6.943], [-7.871, 9.835, 6.943], [-11.776, 9.836, 6.944], [-3.925, 5.902, 6.972], [-3.925, 9.825, 6.927], [-0.022, 1.958, 6.978], [0.023, 5.883, 6.926], [-5.886, 9.847, 8.32], [-9.821, 13.791, 8.364], [-1.9, 5.858, 8.379], [-9.823, 9.992, 8.394], [-5.93, 5.844, 8.381], [1.955, 1.966, 8.419], [-2.0, 1.892, 8.452], [-9.735, 7.941, 9.636], [-2.014, 3.909, 9.725], [-1.985, 7.826, 9.725], [-13.729, 11.774, 9.778], [-5.885, 7.833, 9.794], [-9.859, 11.89, 9.825], [2.014, 3.883, 9.875], [-0.063, 3.181, 10.862], [-7.833, 12.622, 10.858], [-3.976, 4.511, 10.967], [-3.871, 7.087, 10.992], [-11.665, 13.791, 11.207], [0.118, 0.774, 11.21], [-7.761, 7.212, 11.247], [-6.296, 10.056, 11.306], [-11.888, 11.071, 11.279], [-10.461, 8.367, 13.077], [-9.835, 13.638, 13.225], [-4.22, 3.536, 13.236], [-0.844, 3.113, 13.269], [-13.334, 14.019, 13.281], [-7.174, 8.652, 13.313], [-3.739, 7.912, 13.307], [-15.28, 12.016, 14.128], [-11.92, 11.732, 14.129], [1.085, 4.835, 14.15], [-8.607, 10.95, 14.145], [-4.999, 10.356, 14.196], [-5.624, 5.967, 14.203], [-2.268, 5.451, 14.166], [-10.506, 8.997, 15.744], [-9.87, 13.54, 15.827], [-0.893, 2.854, 15.846], [-4.236, 3.455, 15.831], [-13.293, 14.089, 15.881], [-3.688, 7.924, 15.889], [-7.123, 8.467, 15.904], [-8.42, 11.692, 16.35], [-11.93, 10.881, 16.339], [0.964, 4.121, 16.37], [1.148, 5.537, 16.367], [-8.642, 10.279, 16.36], [-5.571, 6.671, 16.398], [-5.745, 5.249, 16.402], [0.571, 1.014, 16.384], [-8.963, 7.201, 16.405], [-11.762, 12.298, 16.388], [-11.389, 15.321, 16.405], [-2.385, 4.701, 16.37], [-5.236, 9.722, 16.413], [-2.167, 6.11, 16.375], [-12.101, 9.315, 17.965], [-8.917, 8.762, 17.969], [-11.477, 13.796, 17.996], [-2.626, 3.144, 17.97], [0.686, 2.572, 17.984], [-1.902, 7.637, 17.979], [-5.396, 8.204, 17.988], [-10.18, 11.293, 17.97], [-6.852, 10.692, 17.983], [-13.522, 11.872, 17.99], [-0.622, 5.092, 17.976], [2.722, 4.499, 17.992], [-3.954, 5.715, 17.988], [-7.358, 6.233, 18.007], [-8.394, 11.719, 19.539], [-8.97, 7.24, 19.531], [-11.735, 12.274, 19.553], [1.154, 5.526, 19.529], [0.592, 1.036, 19.546], [-2.172, 6.104, 19.53], [-5.554, 6.676, 19.54], [-11.951, 10.848, 19.549], [-8.628, 10.295, 19.539], [-11.4, 15.328, 19.547], [-2.405, 4.678, 19.528], [0.934, 4.093, 19.53], [-5.758, 5.24, 19.533], [-5.243, 9.737, 19.54], [-9.88, 13.537, 20.315], [-10.47, 9.046, 20.316], [-13.267, 14.066, 20.292], [-4.256, 3.428, 20.29], [-0.926, 2.827, 20.287], [-3.692, 7.938, 20.283], [-7.102, 8.487, 20.286], [-8.497, 11.009, 21.761], [-5.127, 10.451, 21.757], [-11.846, 11.57, 21.779], [1.03, 4.794, 21.736], [-15.245, 12.101, 21.778], [-2.288, 5.393, 21.729], [-5.653, 5.975, 21.75], [-10.343, 9.768, 22.54], [-6.991, 9.221, 22.518], [-9.772, 14.243, 22.548], [-0.819, 3.538, 22.502], [2.539, 2.981, 22.527], [-4.139, 4.134, 22.494], [-3.584, 8.65, 22.497], [-9.991, 12.813, 22.553], [-10.578, 8.343, 22.532], [-13.381, 13.342, 22.53], [-0.442, 6.638, 22.494], [-1.05, 2.111, 22.506], [-3.785, 7.215, 22.499], [-7.199, 7.789, 22.504], [-10.093, 11.291, 24.131], [-6.907, 10.747, 24.09], [-13.497, 11.824, 24.117], [-0.654, 5.084, 24.058], [2.572, 4.51, 24.07], [-3.84, 5.669, 24.036], [-7.353, 6.254, 24.047], [-12.118, 9.355, 24.104], [-8.779, 8.743, 24.076], [-11.584, 13.815, 24.089], [-2.605, 3.11, 24.051], [0.715, 2.496, 24.068], [-1.976, 7.68, 24.034], [-5.375, 8.224, 24.035]]}}, {"contact_face": "(001)", "contact_strains_percent": [5.0, -1.1], "area_angstrom2": 92.7, "formula": "C48As30Ga54P30Ru12Sc50", "electron_barrier_eV": 0.83, "hole_barrier_eV": 0.98, "interface_energy_J_per_m2": -0.22, "rough_electron_barriers_at_the_semiconductors_upper_and_lower_faces_from_the_field_in_its_middle_eV": [0.9, 0.76], "k_mesh": [6, 2, 1], "largest_force_eV_per_angstrom": 0.111, "relaxation_settled": true, "thickest_mixed_layer_angstrom": 2.0, "contact_atoms": 110, "contact_atoms_over_3.6_angstrom_from_the_semiconductors": 79, "structure_from_the_learned_potential": {"lattice_angstrom": [[3.93, 3.931, 0.0], [-11.791, 11.792, 0.0], [-0.742, 4.427, 41.715]], "species": ["C", "C", "C", "C", "C", "C", "C", "C", "C", "C", "C", "C", "Sc", "Sc", "Sc", "Sc", "Sc", "Sc", "Sc", "Sc", "Sc", "Sc", "Sc", "Sc", "P", "P", "P", "P", "P", "P", "Sc", "Ga", "Ga", "Ga", "Ga", "Ga", "Ga", "As", "As", "As", "As", "As", "As", "Ga", "Ga", "Ga", "Ga", "Ga", "Ga", "P", "P", "P", "P", "P", "P", "Ga", "Ga", "Ga", "Ga", "Ga", "Ga", "As", "As", "As", "As", "As", "As", "Ga", "Ga", "Ga", "Ga", "Ga", "Ga", "P", "P", "P", "P", "P", "P", "Ga", "Ga", "Ga", "Ga", "Ga", "Ga", "As", "As", "As", "As", "As", "As", "Ga", "Ga", "Ga", "Ga", "Ga", "Ga", "P", "P", "P", "P", "P", "P", "Ga", "Ga", "Ga", "Ga", "Ga", "Ga", "As", "As", "As", "As", "As", "As", "Ga", "Ga", "Ga", "Ga", "Ga", "Ga", "P", "P", "P", "P", "P", "P", "Ga", "Sc", "Ga", "Ga", "Ga", "Ga", "Ga", "As", "As", "As", "As", "As", "As", "Sc", "Sc", "Sc", "Sc", "Sc", "Sc", "Sc", "Sc", "Sc", "Sc", "Sc", "Sc", "C", "C", "C", "C", "C", "C", "C", "C", "C", "C", "C", "C", "Ru", "Ru", "Ru", "Ru", "Ru", "Ru", "Sc", "Sc", "Sc", "Sc", "Sc", "Sc", "C", "C", "C", "C", "C", "C", "C", "C", "C", "C", "C", "C", "Sc", "Sc", "Sc", "Sc", "Sc", "Sc", "Sc", "Sc", "Sc", "Sc", "Sc", "Sc", "C", "C", "C", "C", "C", "C", "C", "C", "C", "C", "C", "C", "Ru", "Ru", "Ru", "Ru", "Ru", "Ru", "Sc", "Sc", "Sc", "Sc", "Sc", "Sc"], "cartesian_positions_angstrom": [[1.804, 4.579, -16.321], [-4.903, 6.828, -16.183], [-3.471, 7.054, -16.197], [-2.787, 3.814, -16.254], [0.98, 1.073, -16.293], [-0.282, 7.546, -16.225], [0.397, 4.348, -16.292], [-9.396, 13.05, -16.26], [-6.284, 13.428, -16.188], [-4.097, 10.38, -16.063], [-8.792, 9.706, -16.099], [-5.516, 10.112, -16.007], [-8.171, 14.941, -15.812], [-2.204, 8.85, -15.635], [-0.845, 2.527, -15.742], [-7.545, 11.534, -15.551], [-6.775, 8.306, -15.454], [-1.489, 5.645, -15.526], [-4.165, 6.666, -14.048], [-3.425, 3.677, -14.056], [1.254, 4.588, -14.081], [-10.278, 13.18, -14.053], [-5.956, 13.717, -13.919], [-4.547, 10.031, -13.825], [-8.199, 15.207, -13.352], [-8.491, 11.712, -13.182], [-0.841, 3.263, -13.228], [-2.145, 8.208, -13.046], [-5.916, 8.061, -12.749], [-5.554, 11.793, -12.358], [-1.536, 5.663, -12.202], [-3.792, 4.083, -11.386], [-3.921, 7.992, -11.277], [-7.6, 7.984, -11.083], [0.579, 3.81, -11.129], [3.127, 3.836, -11.122], [-7.537, 11.764, -11.095], [-3.943, 5.972, -9.814], [-0.107, 5.923, -9.845], [-0.052, 1.872, -9.823], [-3.844, 9.877, -9.74], [-7.909, 13.743, -9.752], [-7.785, 9.872, -9.637], [1.931, 5.904, -8.36], [-9.876, 13.66, -8.317], [-9.852, 9.857, -8.308], [-5.874, 5.898, -8.27], [-2.005, 5.901, -8.3], [-5.821, 9.858, -8.259], [-5.88, 11.82, -6.954], [-9.832, 11.769, -6.928], [-1.95, 7.859, -6.959], [-5.873, 7.87, -6.954], [1.936, 3.908, -7.015], [-1.987, 3.922, -6.987], [-7.861, 7.862, -5.61], [-7.861, 11.792, -5.61], [-3.93, 3.931, -5.61], [-3.93, 7.862, -5.61], [0.0, 0.0, -5.61], [0.0, 3.931, -5.61], [-7.861, 9.827, -4.171], [-7.861, 13.758, -4.171], [-3.93, 5.896, -4.171], [-3.93, 9.827, -4.171], [0.0, 1.965, -4.171], [0.0, 5.896, -4.171], [-5.896, 13.758, -2.731], [-9.826, 13.758, -2.731], [-1.965, 9.827, -2.731], [-5.896, 9.827, -2.731], [1.965, 5.896, -2.731], [-1.965, 5.896, -2.731], [-5.896, 11.792, -1.39], [-9.826, 11.792, -1.39], [-1.965, 7.862, -1.39], [-5.896, 7.862, -1.39], [1.965, 3.931, -1.39], [-1.965, 3.931, -1.39], [-7.861, 7.862, -0.048], [-7.861, 11.792, -0.048], [-3.93, 3.931, -0.048], [-3.93, 7.862, -0.048], [0.0, 0.0, -0.048], [0.0, 3.931, -0.048], [-7.861, 9.827, 1.39], [-7.861, 13.758, 1.39], [-3.93, 5.896, 1.39], [-3.93, 9.827, 1.39], [0.0, 1.965, 1.39], [0.0, 5.896, 1.39], [-5.896, 13.758, 2.83], [-9.826, 13.758, 2.83], [-1.965, 9.827, 2.83], [-5.896, 9.827, 2.83], [1.965, 5.896, 2.83], [-1.965, 5.896, 2.83], [-5.896, 11.792, 4.172], [-9.826, 11.792, 4.172], [-1.965, 7.862, 4.172], [-5.896, 7.862, 4.172], [1.965, 3.931, 4.172], [-1.965, 3.931, 4.172], [-7.861, 7.862, 5.513], [-7.861, 11.792, 5.513], [-3.93, 3.931, 5.513], [-3.93, 7.862, 5.513], [0.0, 0.0, 5.513], [0.0, 3.931, 5.513], [-7.822, 9.851, 6.987], [-7.858, 13.771, 6.933], [-3.976, 5.885, 6.962], [-3.943, 9.82, 6.979], [0.005, 1.957, 6.938], [-0.004, 5.882, 6.958], [-9.817, 9.938, 8.352], [1.962, 1.968, 8.36], [1.987, 5.85, 8.369], [-2.0, 5.851, 8.352], [-2.003, 9.765, 8.429], [-5.865, 9.892, 8.468], [-1.965, 3.901, 9.682], [2.09, 3.91, 9.736], [-5.929, 7.794, 9.773], [-5.933, 11.972, 9.769], [-1.961, 7.726, 9.818], [-9.808, 11.892, 9.918], [-7.888, 8.576, 10.959], [-7.835, 14.046, 11.002], [0.079, 3.657, 10.906], [-3.983, 7.457, 11.041], [0.087, 7.548, 11.09], [0.065, 1.121, 11.39], [-7.818, 11.167, 11.38], [0.443, 5.609, 12.689], [-3.874, 5.421, 12.752], [-4.815, 11.235, 13.034], [1.985, 2.171, 13.062], [-4.281, 8.721, 13.067], [-9.818, 10.383, 13.125], [-0.845, 3.386, 13.761], [-7.029, 9.498, 13.88], [-1.74, 7.033, 13.849], [3.762, 4.076, 14.001], [-7.676, 12.504, 14.017], [-6.193, 6.438, 14.034], [0.951, 5.554, 15.436], [-3.591, 4.938, 15.472], [1.651, 2.247, 15.63], [-4.954, 11.439, 15.686], [-9.571, 10.68, 15.712], [-4.256, 8.25, 15.674], [-0.264, 3.656, 15.989], [-1.694, 3.473, 15.963], [-6.222, 9.565, 16.139], [-0.921, 7.001, 16.018], [-2.348, 6.771, 16.048], [-7.63, 9.389, 16.165], [2.886, 4.124, 16.156], [0.386, 0.362, 16.206], [-2.988, 10.071, 16.181], [-6.884, 12.752, 16.244], [-5.49, 6.349, 16.171], [-8.296, 12.561, 16.254], [-4.594, 9.838, 17.824], [-5.273, 13.033, 17.87], [-9.858, 12.395, 17.853], [1.296, 3.944, 17.736], [0.662, 7.178, 17.665], [-3.91, 6.505, 17.742], [-7.245, 11.074, 17.857], [-7.899, 14.362, 17.839], [-0.672, 1.956, 17.704], [-1.306, 5.211, 17.642], [-1.946, 8.49, 17.714], [-6.552, 7.853, 17.798], [-3.004, 10.0, 19.334], [-7.606, 9.334, 19.412], [-8.268, 12.615, 19.421], [2.86, 4.126, 19.351], [-1.702, 3.476, 19.273], [-2.33, 6.718, 19.271], [-6.183, 9.573, 19.4], [-6.848, 12.848, 19.422], [0.343, 0.423, 19.372], [-0.287, 3.698, 19.285], [-0.915, 6.946, 19.264], [-5.516, 6.302, 19.323], [-4.939, 11.432, 20.154], [-9.526, 10.772, 20.168], [1.612, 2.269, 20.109], [0.976, 5.55, 20.036], [-3.598, 4.88, 20.023], [-4.27, 8.159, 20.076], [-6.897, 9.471, 21.628], [-7.563, 12.737, 21.646], [3.579, 4.203, 21.598], [-0.994, 3.573, 21.523], [-1.645, 6.877, 21.492], [-2.298, 10.139, 21.543], [-8.824, 10.883, 22.403], [2.332, 2.338, 22.363], [1.685, 5.637, 22.271], [-2.905, 5.021, 22.232], [-3.56, 8.293, 22.28], [-4.229, 11.554, 22.365], [-5.645, 11.33, 22.376], [-10.236, 10.651, 22.403], [0.922, 2.108, 22.342], [0.27, 5.414, 22.256], [-4.327, 4.792, 22.244], [-4.982, 8.058, 22.294], [-7.234, 11.147, 23.967], [-7.883, 14.324, 23.987], [-0.662, 1.873, 23.862], [-1.32, 5.29, 23.777], [-1.972, 8.553, 23.83], [-6.546, 7.754, 23.895], [-9.854, 12.38, 24.028], [1.293, 3.887, 23.895], [0.657, 7.209, 23.794], [-3.93, 6.552, 23.831], [-4.605, 9.78, 23.912], [-5.258, 13.068, 24.006]]}, "structure_relaxed_in_r2scan": {"lattice_angstrom": [[3.93, 3.931, 0.0], [-11.791, 11.792, 0.0], [-0.759, 4.352, 41.599]], "species": ["C", "C", "C", "C", "C", "C", "C", "C", "C", "C", "C", "C", "Sc", "Sc", "Sc", "Sc", "Sc", "Sc", "Sc", "Sc", "Sc", "Sc", "Sc", "Sc", "P", "P", "P", "P", "P", "P", "Sc", "Ga", "Ga", "Ga", "Ga", "Ga", "Ga", "As", "As", "As", "As", "As", "As", "Ga", "Ga", "Ga", "Ga", "Ga", "Ga", "P", "P", "P", "P", "P", "P", "Ga", "Ga", "Ga", "Ga", "Ga", "Ga", "As", "As", "As", "As", "As", "As", "Ga", "Ga", "Ga", "Ga", "Ga", "Ga", "P", "P", "P", "P", "P", "P", "Ga", "Ga", "Ga", "Ga", "Ga", "Ga", "As", "As", "As", "As", "As", "As", "Ga", "Ga", "Ga", "Ga", "Ga", "Ga", "P", "P", "P", "P", "P", "P", "Ga", "Ga", "Ga", "Ga", "Ga", "Ga", "As", "As", "As", "As", "As", "As", "Ga", "Ga", "Ga", "Ga", "Ga", "Ga", "P", "P", "P", "P", "P", "P", "Ga", "Sc", "Ga", "Ga", "Ga", "Ga", "Ga", "As", "As", "As", "As", "As", "As", "Sc", "Sc", "Sc", "Sc", "Sc", "Sc", "Sc", "Sc", "Sc", "Sc", "Sc", "Sc", "C", "C", "C", "C", "C", "C", "C", "C", "C", "C", "C", "C", "Ru", "Ru", "Ru", "Ru", "Ru", "Ru", "Sc", "Sc", "Sc", "Sc", "Sc", "Sc", "C", "C", "C", "C", "C", "C", "C", "C", "C", "C", "C", "C", "Sc", "Sc", "Sc", "Sc", "Sc", "Sc", "Sc", "Sc", "Sc", "Sc", "Sc", "Sc", "C", "C", "C", "C", "C", "C", "C", "C", "C", "C", "C", "C", "Ru", "Ru", "Ru", "Ru", "Ru", "Ru", "Sc", "Sc", "Sc", "Sc", "Sc", "Sc"], "cartesian_positions_angstrom": [[1.841, 4.652, -16.303], [-4.868, 6.905, -16.145], [-3.447, 7.15, -16.157], [-2.745, 3.913, -16.23], [1.003, 1.14, -16.278], [-0.246, 7.606, -16.207], [0.431, 4.407, -16.251], [-9.373, 13.141, -16.246], [-6.27, 13.493, -16.16], [-4.069, 10.429, -16.054], [-8.778, 9.77, -16.064], [-5.481, 10.164, -16.003], [-8.135, 15.013, -15.784], [-2.148, 8.92, -15.578], [-0.83, 2.592, -15.702], [-7.507, 11.589, -15.516], [-6.767, 8.356, -15.442], [-1.462, 5.735, -15.469], [-4.109, 6.826, -14.01], [-3.411, 3.781, -14.075], [1.248, 4.682, -14.104], [-10.216, 13.267, -14.067], [-5.948, 13.797, -13.901], [-4.555, 10.107, -13.81], [-8.161, 15.357, -13.33], [-8.471, 11.783, -13.159], [-0.823, 3.424, -13.185], [-2.043, 8.253, -13.031], [-5.97, 8.14, -12.79], [-5.552, 11.861, -12.308], [-1.582, 5.745, -12.11], [-3.883, 4.156, -11.435], [-3.933, 7.937, -11.286], [-7.567, 7.982, -11.063], [0.548, 3.801, -11.091], [3.092, 3.844, -11.093], [-7.536, 11.782, -11.066], [-3.948, 5.959, -9.761], [-0.052, 5.958, -9.833], [-0.036, 1.854, -9.769], [-3.85, 9.848, -9.749], [-7.899, 13.762, -9.718], [-7.79, 9.877, -9.618], [1.947, 5.92, -8.324], [-9.86, 13.662, -8.283], [-9.841, 9.858, -8.289], [-5.885, 5.88, -8.253], [-1.97, 5.884, -8.309], [-5.814, 9.852, -8.253], [-5.882, 11.818, -6.944], [-9.831, 11.769, -6.91], [-1.954, 7.842, -6.949], [-5.882, 7.865, -6.943], [1.939, 3.915, -6.995], [-1.98, 3.929, -6.96], [-7.861, 7.862, -5.61], [-7.861, 11.792, -5.61], [-3.93, 3.931, -5.61], [-3.93, 7.862, -5.61], [0.0, 0.0, -5.61], [0.0, 3.931, -5.61], [-7.861, 9.827, -4.171], [-7.861, 13.758, -4.171], [-3.93, 5.896, -4.171], [-3.93, 9.827, -4.171], [0.0, 1.965, -4.171], [0.0, 5.896, -4.171], [-5.896, 13.758, -2.731], [-9.826, 13.758, -2.731], [-1.965, 9.827, -2.731], [-5.896, 9.827, -2.731], [1.965, 5.896, -2.731], [-1.965, 5.896, -2.731], [-5.896, 11.792, -1.39], [-9.826, 11.792, -1.39], [-1.965, 7.862, -1.39], [-5.896, 7.862, -1.39], [1.965, 3.931, -1.39], [-1.965, 3.931, -1.39], [-7.861, 7.862, -0.048], [-7.861, 11.792, -0.048], [-3.93, 3.931, -0.048], [-3.93, 7.862, -0.048], [0.0, 0.0, -0.048], [0.0, 3.931, -0.048], [-7.861, 9.827, 1.39], [-7.861, 13.758, 1.39], [-3.93, 5.896, 1.39], [-3.93, 9.827, 1.39], [0.0, 1.965, 1.39], [0.0, 5.896, 1.39], [-5.896, 13.758, 2.83], [-9.826, 13.758, 2.83], [-1.965, 9.827, 2.83], [-5.896, 9.827, 2.83], [1.965, 5.896, 2.83], [-1.965, 5.896, 2.83], [-5.896, 11.792, 4.172], [-9.826, 11.792, 4.172], [-1.965, 7.862, 4.172], [-5.896, 7.862, 4.172], [1.965, 3.931, 4.172], [-1.965, 3.931, 4.172], [-7.861, 7.862, 5.513], [-7.861, 11.792, 5.513], [-3.93, 3.931, 5.513], [-3.93, 7.862, 5.513], [0.0, 0.0, 5.513], [0.0, 3.931, 5.513], [-7.831, 9.846, 6.969], [-7.872, 13.77, 6.917], [-3.974, 5.89, 6.961], [-3.936, 9.816, 6.965], [-0.002, 1.961, 6.929], [-0.006, 5.886, 6.962], [-9.84, 9.951, 8.337], [1.959, 1.962, 8.36], [1.986, 5.848, 8.386], [-2.003, 5.85, 8.368], [-2.004, 9.78, 8.441], [-5.865, 9.896, 8.453], [-1.959, 3.904, 9.709], [2.096, 3.899, 9.724], [-5.949, 7.819, 9.78], [-5.961, 11.962, 9.711], [-1.963, 7.744, 9.814], [-9.816, 11.873, 9.863], [-7.952, 8.636, 10.92], [-7.815, 14.107, 11.067], [0.106, 3.647, 10.93], [-3.991, 7.498, 11.05], [0.077, 7.556, 11.106], [0.085, 1.139, 11.459], [-7.838, 11.221, 11.334], [0.445, 5.609, 12.693], [-3.866, 5.454, 12.747], [-4.852, 11.316, 13.028], [2.029, 2.182, 13.063], [-4.271, 8.767, 13.083], [-9.817, 10.393, 13.106], [-0.804, 3.337, 13.789], [-7.012, 9.472, 13.959], [-1.728, 7.001, 13.864], [3.777, 4.046, 14.049], [-7.653, 12.504, 14.051], [-6.192, 6.428, 14.031], [0.979, 5.538, 15.44], [-3.615, 4.944, 15.49], [1.669, 2.21, 15.638], [-4.948, 11.444, 15.683], [-9.552, 10.692, 15.703], [-4.251, 8.244, 15.672], [-0.244, 3.654, 16.017], [-1.666, 3.442, 15.982], [-6.199, 9.585, 16.166], [-0.901, 6.987, 16.041], [-2.321, 6.738, 16.058], [-7.611, 9.362, 16.184], [2.902, 4.086, 16.176], [0.403, 0.36, 16.233], [-2.985, 10.051, 16.185], [-6.861, 12.772, 16.245], [-5.487, 6.353, 16.168], [-8.281, 12.558, 16.259], [-4.587, 9.864, 17.789], [-5.252, 13.012, 17.836], [-9.848, 12.372, 17.835], [1.304, 3.925, 17.712], [0.677, 7.162, 17.627], [-3.892, 6.502, 17.701], [-7.242, 11.076, 17.822], [-7.889, 14.34, 17.8], [-0.65, 1.927, 17.702], [-1.288, 5.196, 17.632], [-1.94, 8.493, 17.69], [-6.527, 7.85, 17.769], [-2.981, 10.001, 19.291], [-7.592, 9.331, 19.367], [-8.262, 12.595, 19.384], [2.858, 4.098, 19.318], [-1.7, 3.452, 19.241], [-2.311, 6.72, 19.229], [-6.163, 9.583, 19.356], [-6.837, 12.84, 19.385], [0.349, 0.406, 19.342], [-0.277, 3.692, 19.256], [-0.888, 6.968, 19.217], [-5.48, 6.313, 19.277], [-4.927, 11.432, 20.115], [-9.526, 10.757, 20.136], [1.625, 2.24, 20.09], [0.995, 5.529, 20.018], [-3.573, 4.882, 19.992], [-4.246, 8.167, 20.033], [-6.88, 9.459, 21.574], [-7.554, 12.717, 21.601], [3.571, 4.199, 21.562], [-0.984, 3.567, 21.502], [-1.605, 6.87, 21.453], [-2.268, 10.132, 21.495], [-8.812, 10.874, 22.354], [2.354, 2.334, 22.333], [1.714, 5.635, 22.239], [-2.877, 5.036, 22.196], [-3.538, 8.305, 22.24], [-4.212, 11.546, 22.314], [-5.64, 11.311, 22.327], [-10.234, 10.62, 22.366], [0.928, 2.089, 22.315], [0.274, 5.42, 22.219], [-4.31, 4.806, 22.201], [-4.961, 8.055, 22.246], [-7.217, 11.097, 23.912], [-7.87, 14.298, 23.94], [-0.648, 1.834, 23.826], [-1.32, 5.322, 23.728], [-1.96, 8.558, 23.782], [-6.54, 7.791, 23.834], [-9.847, 12.372, 23.935], [1.272, 3.886, 23.824], [0.684, 7.213, 23.735], [-3.921, 6.552, 23.78], [-4.578, 9.783, 23.853], [-5.239, 13.044, 23.922]]}}, {"contact_face": "(001)", "contact_strains_percent": [6.2, -2.2], "area_angstrom2": 92.7, "formula": "C48As29Ga54P31Ru12Sc50", "electron_barrier_eV": 0.7, "hole_barrier_eV": 1.11, "interface_energy_J_per_m2": -0.32, "k_mesh": [4, 2, 1], "largest_force_eV_per_angstrom": 0.026, "relaxation_settled": true, "thickest_mixed_layer_angstrom": 2.0, "contact_atoms": 110, "contact_atoms_over_3.6_angstrom_from_the_semiconductors": 79, "structure_from_the_learned_potential": {"lattice_angstrom": [[0.0, 7.861, 0.0], [-11.791, 0.0, 0.0], [0.651, 3.542, 41.721]], "species": ["C", "C", "C", "C", "C", "C", "C", "C", "C", "C", "C", "C", "Sc", "Sc", "Sc", "Sc", "Sc", "Sc", "Sc", "Sc", "Sc", "Sc", "Sc", "Sc", "P", "P", "P", "P", "P", "P", "Ga", "Sc", "Ga", "Ga", "Ga", "Ga", "Ga", "As", "As", "As", "As", "As", "As", "Ga", "Ga", "Ga", "Ga", "Ga", "Ga", "P", "P", "P", "P", "P", "P", "Ga", "Ga", "Ga", "Ga", "Ga", "Ga", "As", "As", "As", "As", "As", "As", "Ga", "Ga", "Ga", "Ga", "Ga", "Ga", "P", "P", "P", "P", "P", "P", "Ga", "Ga", "Ga", "Ga", "Ga", "Ga", "As", "As", "As", "As", "As", "As", "Ga", "Ga", "Ga", "Ga", "Ga", "Ga", "P", "P", "P", "P", "P", "P", "Ga", "Ga", "Ga", "Ga", "Ga", "Ga", "As", "As", "As", "As", "As", "As", "Ga", "Ga", "Ga", "Ga", "Ga", "Ga", "P", "P", "P", "P", "P", "P", "Ga", "Ga", "Ga", "Ga", "Ga", "Ga", "Sc", "As", "As", "As", "As", "P", "As", "Sc", "Sc", "Sc", "Sc", "Sc", "Sc", "Sc", "Sc", "Sc", "Sc", "Sc", "Sc", "C", "C", "C", "C", "C", "C", "C", "C", "C", "C", "C", "C", "Ru", "Ru", "Ru", "Ru", "Ru", "Ru", "Sc", "Sc", "Sc", "Sc", "Sc", "Sc", "C", "C", "C", "C", "C", "C", "C", "C", "C", "C", "C", "C", "Sc", "Sc", "Sc", "Sc", "Sc", "Sc", "Sc", "Sc", "Sc", "Sc", "Sc", "Sc", "C", "C", "C", "C", "C", "C", "C", "C", "C", "C", "C", "C", "Ru", "Ru", "Ru", "Ru", "Ru", "Ru", "Sc", "Sc", "Sc", "Sc", "Sc", "Sc"], "cartesian_positions_angstrom": [[-4.697, 7.631, -16.207], [-7.36, 1.556, -16.199], [-9.344, 6.779, -16.143], [-8.533, 2.367, -16.154], [-11.317, 4.214, -16.12], [-0.719, 5.047, -16.119], [-5.428, 4.215, -16.16], [-6.62, 4.986, -16.159], [-3.478, 6.874, -16.132], [-10.47, 7.665, -16.105], [-2.678, 2.444, -16.092], [-1.5, 1.631, -16.03], [-5.028, 1.996, -15.709], [-7.022, 7.188, -15.684], [-3.112, 4.674, -15.624], [-8.925, 4.534, -15.601], [-1.103, 7.273, -15.554], [-10.912, 1.978, -15.522], [-0.059, 4.644, -13.968], [-4.363, 7.291, -13.972], [-7.727, 1.89, -13.945], [-9.7, 7.186, -13.898], [-6.026, 4.524, -13.863], [-2.347, 2.133, -13.842], [-5.067, 1.932, -13.21], [-0.391, 7.328, -13.097], [-7.079, 7.119, -13.139], [-3.403, 4.884, -13.096], [-10.179, 2.646, -13.041], [-8.805, 4.42, -13.0], [-0.366, 3.205, -11.583], [-2.054, 6.296, -11.448], [-3.805, 0.652, -11.485], [-8.321, 7.703, -11.135], [-4.657, 4.269, -11.115], [-7.303, 4.09, -11.099], [-10.939, 7.549, -11.068], [-7.836, 1.965, -9.928], [-11.738, 5.497, -9.867], [-11.776, 1.65, -9.781], [-3.925, 2.296, -9.768], [-4.025, 6.238, -9.696], [-7.852, 5.898, -9.599], [-9.788, 1.966, -8.395], [-5.916, 1.986, -8.378], [-1.946, 5.862, -8.319], [-1.956, 1.933, -8.321], [-9.857, 5.801, -8.24], [-5.912, 5.991, -8.169], [-9.833, 7.848, -7.002], [-9.828, 3.854, -6.942], [-5.896, 7.958, -6.922], [-5.897, 3.941, -6.97], [-1.97, 7.836, -6.972], [-1.949, 3.904, -6.975], [-7.861, 7.862, -5.61], [-7.861, 3.931, -5.61], [-3.93, 7.862, -5.61], [-3.93, 3.931, -5.61], [0.0, 0.0, -5.61], [0.0, 3.931, -5.61], [-7.861, 1.965, -4.171], [-7.861, 5.896, -4.171], [-3.93, 1.965, -4.171], [-3.93, 5.896, -4.171], [-11.791, 1.965, -4.171], [-11.791, 5.896, -4.171], [-9.826, 1.965, -2.731], [-9.826, 5.896, -2.731], [-5.896, 1.965, -2.731], [-5.896, 5.896, -2.731], [-1.965, 1.965, -2.731], [-1.965, 5.896, -2.731], [-9.826, 7.862, -1.39], [-9.826, 3.931, -1.39], [-5.896, 7.862, -1.39], [-5.896, 3.931, -1.39], [-1.965, 7.862, -1.39], [-1.965, 3.931, -1.39], [-7.861, 7.862, -0.048], [-7.861, 3.931, -0.048], [-3.93, 7.862, -0.048], [-3.93, 3.931, -0.048], [0.0, 0.0, -0.048], [0.0, 3.931, -0.048], [-7.861, 1.965, 1.39], [-7.861, 5.896, 1.39], [-3.93, 1.965, 1.39], [-3.93, 5.896, 1.39], [-11.791, 1.965, 1.39], [-11.791, 5.896, 1.39], [-9.826, 1.965, 2.83], [-9.826, 5.896, 2.83], [-5.896, 1.965, 2.83], [-5.896, 5.896, 2.83], [-1.965, 1.965, 2.83], [-1.965, 5.896, 2.83], [-9.826, 7.862, 4.172], [-9.826, 3.931, 4.172], [-5.896, 7.862, 4.172], [-5.896, 3.931, 4.172], [-1.965, 7.862, 4.172], [-1.965, 3.931, 4.172], [-7.861, 7.862, 5.513], [-7.861, 3.931, 5.513], [-3.93, 7.862, 5.513], [-3.93, 3.931, 5.513], [0.0, 0.0, 5.513], [0.0, 3.931, 5.513], [-7.774, 1.954, 6.94], [-7.868, 5.894, 6.927], [-3.876, 1.955, 7.01], [-3.936, 5.901, 6.945], [-11.842, 1.956, 6.993], [-11.862, 5.915, 6.95], [-5.912, 5.849, 8.343], [-9.865, 5.948, 8.277], [-9.779, 1.985, 8.242], [-5.835, 1.915, 8.438], [-2.012, 5.946, 8.434], [-1.971, 1.949, 8.574], [-5.805, 3.912, 9.734], [-9.82, 3.979, 9.612], [-5.911, 7.76, 9.74], [-9.832, 7.886, 9.721], [-1.929, 4.028, 9.82], [-2.041, -0.062, 9.972], [-7.824, 4.089, 10.897], [-7.83, 7.744, 11.088], [-0.005, 7.067, 11.049], [-3.887, 4.477, 11.084], [-4.11, 7.088, 11.16], [-0.078, 4.541, 11.339], [-10.364, 2.14, 11.318], [-8.011, 2.135, 12.404], [-8.037, 5.753, 12.692], [-11.368, 0.578, 13.139], [-3.395, 2.924, 13.055], [-4.904, 0.078, 13.225], [-1.604, 5.672, 13.278], [-10.652, 5.639, 13.828], [-4.211, 5.505, 13.95], [-2.381, 0.35, 14.019], [-0.658, 3.057, 13.963], [-5.951, 2.636, 13.933], [-8.475, 0.158, 14.056], [-7.32, 5.482, 15.494], [-9.287, 2.928, 15.436], [-5.31, 0.199, 15.679], [-11.31, 0.332, 15.729], [-3.364, 2.931, 15.728], [-1.456, 5.575, 15.812], [-9.717, 5.111, 16.038], [-6.884, 3.294, 16.044], [-10.861, 5.963, 16.117], [-7.727, -0.155, 16.136], [-8.92, 0.726, 16.156], [-5.01, 5.864, 16.179], [0.163, 2.571, 16.149], [-5.713, 2.454, 16.155], [-3.791, 5.131, 16.229], [-2.997, 0.722, 16.252], [-1.806, -0.062, 16.26], [-1.041, 3.337, 16.215], [-4.374, 1.594, 17.864], [-10.223, 1.658, 17.8], [-6.387, 6.791, 17.799], [-2.424, 4.215, 17.908], [-0.431, 6.869, 17.897], [-8.319, 4.196, 17.722], [-3.409, 6.842, 17.865], [-9.283, 6.828, 17.735], [-5.392, 4.196, 17.792], [-1.41, 1.626, 17.862], [-11.222, 4.235, 17.786], [-7.329, 1.589, 17.724], [-2.992, 0.713, 19.418], [-8.901, 0.701, 19.362], [-4.995, 5.928, 19.386], [-0.998, 3.352, 19.419], [-10.833, 5.956, 19.391], [-6.962, 3.304, 19.355], [-5.783, 2.482, 19.377], [0.178, 2.522, 19.402], [-7.73, -0.121, 19.365], [-3.813, 5.104, 19.407], [-1.814, -0.12, 19.426], [-9.662, 5.127, 19.37], [-5.384, 0.275, 20.123], [-11.23, 0.305, 20.145], [-7.347, 5.517, 20.102], [-3.401, 2.902, 20.156], [-1.416, 5.534, 20.17], [-9.284, 2.917, 20.114], [-2.398, 0.297, 21.63], [-8.323, 0.277, 21.603], [-4.385, 5.532, 21.608], [-0.43, 2.916, 21.638], [-10.27, 5.525, 21.623], [-6.365, 2.899, 21.592], [-1.998, 5.956, 22.381], [-7.936, 5.935, 22.336], [-3.971, 3.334, 22.355], [-0.043, 0.705, 22.377], [-9.888, 3.32, 22.359], [-5.959, 0.699, 22.338], [-4.776, -0.125, 22.342], [-10.66, -0.117, 22.378], [-6.76, 5.107, 22.326], [-2.787, 2.516, 22.371], [-0.818, 5.134, 22.394], [-8.716, 2.491, 22.349], [-3.381, 6.869, 23.902], [-9.303, 6.827, 23.941], [-5.37, 4.204, 23.866], [-1.42, 1.631, 23.945], [-11.245, 4.237, 23.975], [-7.348, 1.569, 23.894], [-2.395, 4.238, 23.976], [-8.317, 4.213, 23.945], [-4.382, 1.599, 23.924], [-0.443, 6.85, 24.013], [-10.277, 1.606, 23.994], [-6.35, 6.828, 23.914]]}, "structure_relaxed_in_r2scan": {"lattice_angstrom": [[0.0, 7.861, 0.0], [-11.791, 0.0, 0.0], [0.62, 3.59, 41.671]], "species": ["C", "C", "C", "C", "C", "C", "C", "C", "C", "C", "C", "C", "Sc", "Sc", "Sc", "Sc", "Sc", "Sc", "Sc", "Sc", "Sc", "Sc", "Sc", "Sc", "P", "P", "P", "P", "P", "P", "Ga", "Sc", "Ga", "Ga", "Ga", "Ga", "Ga", "As", "As", "As", "As", "As", "As", "Ga", "Ga", "Ga", "Ga", "Ga", "Ga", "P", "P", "P", "P", "P", "P", "Ga", "Ga", "Ga", "Ga", "Ga", "Ga", "As", "As", "As", "As", "As", "As", "Ga", "Ga", "Ga", "Ga", "Ga", "Ga", "P", "P", "P", "P", "P", "P", "Ga", "Ga", "Ga", "Ga", "Ga", "Ga", "As", "As", "As", "As", "As", "As", "Ga", "Ga", "Ga", "Ga", "Ga", "Ga", "P", "P", "P", "P", "P", "P", "Ga", "Ga", "Ga", "Ga", "Ga", "Ga", "As", "As", "As", "As", "As", "As", "Ga", "Ga", "Ga", "Ga", "Ga", "Ga", "P", "P", "P", "P", "P", "P", "Ga", "Ga", "Ga", "Ga", "Ga", "Ga", "Sc", "As", "As", "As", "As", "P", "As", "Sc", "Sc", "Sc", "Sc", "Sc", "Sc", "Sc", "Sc", "Sc", "Sc", "Sc", "Sc", "C", "C", "C", "C", "C", "C", "C", "C", "C", "C", "C", "C", "Ru", "Ru", "Ru", "Ru", "Ru", "Ru", "Sc", "Sc", "Sc", "Sc", "Sc", "Sc", "C", "C", "C", "C", "C", "C", "C", "C", "C", "C", "C", "C", "Sc", "Sc", "Sc", "Sc", "Sc", "Sc", "Sc", "Sc", "Sc", "Sc", "Sc", "Sc", "C", "C", "C", "C", "C", "C", "C", "C", "C", "C", "C", "C", "Ru", "Ru", "Ru", "Ru", "Ru", "Ru", "Sc", "Sc", "Sc", "Sc", "Sc", "Sc"], "cartesian_positions_angstrom": [[-4.659, 7.578, -16.225], [-7.341, 1.498, -16.23], [-9.314, 6.733, -16.198], [-8.502, 2.329, -16.178], [-11.3, 4.152, -16.166], [-0.692, 4.989, -16.171], [-5.416, 4.13, -16.19], [-6.577, 4.957, -16.185], [-3.455, 6.797, -16.16], [-10.45, 7.608, -16.152], [-2.672, 2.362, -16.159], [-1.488, 1.548, -16.101], [-5.006, 1.933, -15.724], [-6.994, 7.144, -15.718], [-3.067, 4.586, -15.659], [-8.917, 4.508, -15.661], [-1.066, 7.203, -15.628], [-10.867, 1.943, -15.569], [-0.068, 4.563, -14.016], [-4.302, 7.265, -14.004], [-7.749, 1.81, -14.007], [-9.742, 7.079, -13.993], [-6.024, 4.488, -13.963], [-2.224, 1.998, -13.952], [-5.001, 1.881, -13.219], [-0.448, 7.299, -13.138], [-7.125, 7.132, -13.183], [-3.415, 4.86, -13.151], [-10.204, 2.585, -13.046], [-8.772, 4.309, -13.074], [-0.296, 3.439, -11.468], [-2.024, 6.174, -11.477], [-3.771, 0.584, -11.458], [-8.355, 7.688, -11.181], [-4.672, 4.223, -11.171], [-7.318, 4.075, -11.125], [-10.974, 7.607, -11.118], [-7.846, 1.948, -9.932], [-11.721, 5.587, -9.775], [-11.785, 1.719, -9.793], [-3.928, 2.265, -9.77], [-4.032, 6.193, -9.716], [-7.861, 5.895, -9.619], [-9.795, 1.976, -8.394], [-5.923, 1.97, -8.382], [-1.967, 5.887, -8.312], [-1.958, 1.952, -8.328], [-9.829, 5.827, -8.212], [-5.919, 5.979, -8.187], [-9.824, 7.869, -6.978], [-9.826, 3.864, -6.932], [-5.896, 7.942, -6.921], [-5.903, 3.933, -6.968], [-1.973, 7.856, -6.965], [-1.953, 3.92, -6.968], [-7.861, 7.862, -5.61], [-7.861, 3.931, -5.61], [-3.93, 7.862, -5.61], [-3.93, 3.931, -5.61], [0.0, 0.0, -5.61], [0.0, 3.931, -5.61], [-7.861, 1.965, -4.171], [-7.861, 5.896, -4.171], [-3.93, 1.965, -4.171], [-3.93, 5.896, -4.171], [-11.791, 1.965, -4.171], [-11.791, 5.896, -4.171], [-9.826, 1.965, -2.731], [-9.826, 5.896, -2.731], [-5.896, 1.965, -2.731], [-5.896, 5.896, -2.731], [-1.965, 1.965, -2.731], [-1.965, 5.896, -2.731], [-9.826, 7.862, -1.39], [-9.826, 3.931, -1.39], [-5.896, 7.862, -1.39], [-5.896, 3.931, -1.39], [-1.965, 7.862, -1.39], [-1.965, 3.931, -1.39], [-7.861, 7.862, -0.048], [-7.861, 3.931, -0.048], [-3.93, 7.862, -0.048], [-3.93, 3.931, -0.048], [0.0, 0.0, -0.048], [0.0, 3.931, -0.048], [-7.861, 1.965, 1.39], [-7.861, 5.896, 1.39], [-3.93, 1.965, 1.39], [-3.93, 5.896, 1.39], [-11.791, 1.965, 1.39], [-11.791, 5.896, 1.39], [-9.826, 1.965, 2.83], [-9.826, 5.896, 2.83], [-5.896, 1.965, 2.83], [-5.896, 5.896, 2.83], [-1.965, 1.965, 2.83], [-1.965, 5.896, 2.83], [-9.826, 7.862, 4.172], [-9.826, 3.931, 4.172], [-5.896, 7.862, 4.172], [-5.896, 3.931, 4.172], [-1.965, 7.862, 4.172], [-1.965, 3.931, 4.172], [-7.861, 7.862, 5.513], [-7.861, 3.931, 5.513], [-3.93, 7.862, 5.513], [-3.93, 3.931, 5.513], [0.0, 0.0, 5.513], [0.0, 3.931, 5.513], [-7.766, 1.957, 6.936], [-7.871, 5.895, 6.92], [-3.873, 1.958, 7.006], [-3.942, 5.902, 6.939], [-11.837, 1.958, 6.991], [-11.853, 5.915, 6.942], [-5.921, 5.856, 8.351], [-9.859, 5.957, 8.293], [-9.766, 1.987, 8.253], [-5.834, 1.922, 8.457], [-2.01, 5.946, 8.426], [-1.966, 1.959, 8.592], [-5.804, 3.927, 9.74], [-9.809, 3.983, 9.603], [-5.914, 7.764, 9.748], [-9.815, 7.894, 9.713], [-1.921, 4.037, 9.807], [-2.042, -0.063, 9.951], [-7.821, 4.072, 10.902], [-7.84, 7.731, 11.109], [-0.002, 7.076, 11.066], [-3.861, 4.497, 11.098], [-4.104, 7.082, 11.178], [-0.092, 4.548, 11.351], [-10.37, 2.156, 11.304], [-8.028, 2.12, 12.388], [-8.005, 5.708, 12.736], [-11.396, 0.646, 13.148], [-3.472, 2.973, 13.083], [-4.907, 0.03, 13.25], [-1.582, 5.701, 13.282], [-10.581, 5.641, 13.937], [-4.218, 5.512, 14.033], [-2.381, 0.351, 14.066], [-0.648, 3.1, 13.993], [-5.994, 2.621, 13.962], [-8.465, 0.16, 14.075], [-7.331, 5.474, 15.551], [-9.329, 2.906, 15.532], [-5.333, 0.204, 15.706], [-11.315, 0.318, 15.737], [-3.37, 2.922, 15.749], [-1.459, 5.566, 15.821], [-9.732, 5.109, 16.091], [-6.868, 3.296, 16.064], [-10.886, 5.952, 16.181], [-7.744, -0.168, 16.156], [-8.924, 0.715, 16.172], [-4.992, 5.886, 16.21], [0.127, 2.541, 16.173], [-5.721, 2.436, 16.184], [-3.793, 5.108, 16.261], [-3.002, 0.724, 16.263], [-1.831, -0.099, 16.272], [-1.064, 3.33, 16.233], [-4.396, 1.59, 17.84], [-10.26, 1.615, 17.791], [-6.395, 6.789, 17.79], [-2.439, 4.204, 17.877], [-0.424, 6.872, 17.869], [-8.32, 4.204, 17.722], [-3.414, 6.841, 17.844], [-9.29, 6.826, 17.744], [-5.387, 4.2, 17.787], [-1.432, 1.607, 17.843], [-11.254, 4.217, 17.789], [-7.346, 1.588, 17.734], [-3.013, 0.702, 19.399], [-8.914, 0.695, 19.348], [-5.006, 5.93, 19.372], [-1.03, 3.328, 19.401], [-10.856, 5.937, 19.369], [-6.973, 3.307, 19.336], [-5.783, 2.485, 19.356], [0.158, 2.501, 19.382], [-7.738, -0.132, 19.347], [-3.815, 5.106, 19.391], [-1.822, -0.13, 19.404], [-9.673, 5.11, 19.347], [-5.383, 0.274, 20.092], [-11.253, 0.295, 20.113], [-7.351, 5.516, 20.081], [-3.409, 2.9, 20.112], [-1.433, 5.527, 20.123], [-9.298, 2.909, 20.086], [-2.418, 0.289, 21.598], [-8.325, 0.277, 21.578], [-4.396, 5.525, 21.586], [-0.448, 2.911, 21.604], [-10.278, 5.522, 21.588], [-6.365, 2.899, 21.566], [-2.023, 5.941, 22.331], [-7.943, 5.935, 22.302], [-3.996, 3.314, 22.308], [-0.064, 0.698, 22.331], [-9.896, 3.321, 22.316], [-5.969, 0.694, 22.297], [-4.78, -0.134, 22.299], [-10.672, -0.129, 22.329], [-6.759, 5.105, 22.29], [-2.804, 2.495, 22.321], [-0.834, 5.118, 22.342], [-8.716, 2.487, 22.306], [-3.386, 6.856, 23.864], [-9.318, 6.818, 23.885], [-5.385, 4.192, 23.829], [-1.437, 1.602, 23.889], [-11.253, 4.236, 23.913], [-7.349, 1.58, 23.849], [-2.423, 4.218, 23.903], [-8.321, 4.213, 23.885], [-4.388, 1.586, 23.875], [-0.452, 6.838, 23.929], [-10.289, 1.602, 23.913], [-6.355, 6.829, 23.868]]}}], "notes_on_the_results": {"notes": ["in cells 1, 2 and 3 the two interfaces together are rich in the semiconductor's anions, as the search could choose among a face's endings and add atoms; a real contact with fewer to draw on could have another barrier", "in all of its cells the two crystals have mixed, so the interface isn't abrupt: the barrier there is that of the mixed layer found, and not of the contact's own crystal and face, and the interface energy includes the heat of that reaction, as far as this thin cell and short search let it go", "the search could add or remove atoms at the chemical potentials given, as if from a reservoir, and the interface energy includes what that gained; had the two crystals been their only source, with pure elements left over or the alloy's proportions shifted, the same cells would give 1.35 J/m², or less if those elements reacted in turn", "along (001) this ordered alloy is a stack of pure planes, and the search tried only three of each face's four endings, so which parent compound's layer meets the contact, and a surplus of up to a plane, may come from that limit or from only a slight preference"]}, "run_times": ["structure search with the learned potential PET-MAD, 3 runs (224 to 261 atoms): 1,471 to 2,054 s each on 16 vCPUs (AMD EPYC).", "r²SCAN relaxation in our DFT code, 3 runs (224 to 261 atoms): 390 to 600 s each on 60 vCPUs (AMD EPYC, Intel Xeon).", "r²SCAN single point in our DFT code (261 atoms): 1,549 s on 60 vCPUs (Intel Xeon).", "r²SCAN single point in our DFT code, 2 runs (224 atoms): 202 to 297 s each on 60 vCPUs (Intel Xeon)."]}